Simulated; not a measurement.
{"formula": "La6Ti3O5Se9", "space_group": "C2/m", "property": "surface energy and work function", "of": {"face": "(2 0 1)", "terminations": ["O, with La at 0.45 Å, half a plane of Se at 1.62 Å and La at 1.78 Å beneath it as cut", "half a plane of Se, with Ti at 0.51 Å, 2 Se at 1.02 Å and TiSe at 1.74 Å beneath it as cut"]}, "method": {"name": "r²SCAN on a slab", "program": "dft", "known_error": "In our r²SCAN tests on four faces of Fe and Ni, work functions were 0.25 to 1.0 eV too low, and Fe's mean surface energy matched measurement; other magnets' are untested."}, "notes": ["The slab was started in the crystal's magnetic order, and no other was tried at the face.", "The surface stress is rough: in our test on one face of a metal, it went from 0.8 to 1.9 N/m with the mesh and the thickness.", "The moments are sizes, for each element's outermost atoms, however deep those lie. Each is within a sphere whose radius is about 0.4 of its atom's shortest bond, so a change in that bond at the face changes the value by that alone.", "The cut isn't flat, but goes round some atoms.", "The cut breaks 12.6 La–Se (3.05 to 3.74 Å), 1.9 Ti–O (1.91 to 1.97 Å) and 1.9 Ti–Se (2.71 Å) bonds per nm², for the two new faces together.", "The slab's two sides differ, so its energy and stress are their means, and any pair of numbers is in the order of the terminations.", "The slab is bare and stoichiometric. A learned potential (PET-OMat) chose its cut and starting positions, from which r²SCAN relaxed it, with its middle held. A reconstruction may have been missed, and no other thickness was tried.", "The remaining notes are on the crystal's structure and ground state.", "Without a U, r²SCAN can turn an insulating sulfide or selenide with moments into a metal, as r²SCAN did GaV₄S₈ in our tests, though most such metals had no gap in HSE06 either.", "r²SCAN can give a metal moments that are too large, or that the real one lacks, and can choose the wrong order."], "structure": {"cell": {"a": 44.347, "b": 3.981, "c": 11.156, "beta": 96.85}, "sites": [["La", "4i", 0.0371, 0, 0.7451], ["La", "4i", 0.1375, 0, 0.6555], ["La", "4i", 0.2883, 0, 0.9937], ["La", "4i", 0.289, 0, 0.541], ["La", "4i", 0.3879, 0, 0.9831], ["La", "4i", 0.4597, 0, 0.7478], ["Ti", "2a", 0, 0, 0], ["Ti", "2d", 0, 0.5, 0.5], ["Ti", "4i", 0.1423, 0, 0.3465], ["Ti", "4i", 0.2307, 0, 0.7402], ["O", "4i", 0.0126, 0, 0.1723], ["O", "4i", 0.1726, 0, 0.4666], ["O", "4i", 0.2324, 0, 0.9176], ["O", "4i", 0.2346, 0, 0.5705], ["O", "4i", 0.4887, 0, 0.3293], ["Se", "4i", 0.0401, 0, 0.4737], ["Se", "4i", 0.0909, 0, 0.1893], ["Se", "4i", 0.1559, 0, 0.9411], ["Se", "4i", 0.2283, 0, 0.2353], ["Se", "4i", 0.3099, 0, 0.2828], ["Se", "4i", 0.3368, 0, 0.7725], ["Se", "4i", 0.3858, 0, 0.5469], ["Se", "4i", 0.4071, 0, 0.2504], ["Se", "4i", 0.4602, 0, 0.0289]], "relaxed_in": "r²SCAN", "starting_structure": "a calculated one from the Materials Project", "slab": {"atoms": 92, "thickness_A": 18.9, "surface_cell": {"a": 3.98, "b": 26.06, "gamma": 85.6}}}, "values": {"mean_surface_energy_J_per_m2": 0.74, "work_function_eV": [2.76, 4.99], "mean_tensile_surface_stress_averaged_over_directions_N_per_m": 0.8, "outer_atoms_move_out_from_slab_middle_A": [{"O": -0.31}, {"Se": 0.1}], "moment_within_spheres_of_topmost_atoms_μB": [{"Ti": 0.42}, {"Ti": 0.03}], "their_moment_within_spheres_in_the_crystal_μB": [{"Ti": 0.15}, {"Ti": 0.42}]}, "ground_state": {"method": "r²SCAN", "program": "dft", "energy_above_hull_meV_per_atom": 9, "magnetic_order": "ferrimagnetic", "kind_of_order_is_decided_in_this_method": false}, "notes_on_the_results": {"notes": ["Another cut of this face gives 0.69 J/m², as the mean of its two sides.", "The remaining notes are on the crystal's structure and ground state.", "The magnetic order is undecided, since a search that included doubled cells couldn't be completed, and an order in one may lie lower. Within the cell too, the lowest states are too close to rank with confidence."]}, "run_times": {"this_property": ["The learned potential PET-OMat, first guess at the structure, which DFT may not use (46 atoms): 14 s on 4 vCPUs (Intel Xeon).", "The learned potential PET-OMat, screening and relaxations of candidate slabs, 3 runs (at most 96 atoms): from 3.4 min (1 face) to 8.8 min (10 faces) on 16 vCPUs, summing to 16 min.", "r²SCAN relaxation in a fixed cell, 2 runs (46 atoms, spin-polarised, cell with vacuum): 5.5 min (40 k-points, 6 steps) and 6.8 min (20 k-points, 7 steps) on 16 vCPUs (AMD EPYC).", "r²SCAN relaxation in a fixed cell, 3 runs (92 atoms, 20 k-points, spin-polarised, cell with vacuum): from 9.9 min (7 steps) to 15 min (6 steps) on 32 vCPUs (AMD EPYC), summing to 35 min.", "r²SCAN single point, 6 runs (spin-polarised): from 4.8 min (46 atoms, 70 k-points, cell with vacuum) to 12 min (92 atoms, 105 k-points) on 16 vCPUs, summing to 43 min.", "r²SCAN single point, 3 runs (92 atoms, spin-polarised, cell with vacuum): from 7.7 min (35 k-points) to 30 min (42 k-points) on 32 vCPUs, summing to 58 min.", "Together these used 68 vCPU-hours.", "These runs were for 5 cuts of its faces together."]}}